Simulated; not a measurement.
{"formula": "HfFeSi2", "space_group": "Immm", "property": "surface energy and work function", "of": {"face": "(0 1 1)", "terminations": ["Si, with Fe at 0.33 Å beneath it as cut", "Hf, with Si at 1.08 Å beneath it as cut"]}, "method": {"name": "r²SCAN on a slab", "program": "dft", "known_error": "In our r²SCAN tests on four faces of Fe and Ni, work functions were 0.25 to 1.0 eV too low, and Fe's mean surface energy matched measurement; other magnets' are untested."}, "notes": ["The slab was started in the crystal's magnetic order, and no other was tried at the face.", "The surface stress is rough: in our test on one face of a metal, it went from 0.8 to 1.9 N/m with the mesh and the thickness.", "The moments are sizes, for each element's outermost atoms, however deep those lie. Each is within a sphere whose radius is about 0.4 of its atom's shortest bond, so a change in that bond at the face changes the value by that alone.", "The slab's two sides differ, so its energy and stress are their means, and any pair of numbers is in the order of the terminations.", "The slab is bare and stoichiometric. A learned potential (PET-OMat) chose its cut and starting positions, from which r²SCAN relaxed it, with its middle held. A reconstruction may have been missed, and no other thickness was tried.", "The values leave out spin–orbit coupling.", "The remaining notes are on the crystal's structure and ground state.", "r²SCAN puts the magnetic metals Cr, Fe and Co too low in energy beside many of their compounds, so one that has been made can seem unstable, most of all where that element is among its competing phases.", "r²SCAN can give a metal moments that are too large, or that the real one lacks, and can choose the wrong order."], "caution": "Some of these results are doubtful; see the notes after them.", "values": {"mean_surface_energy_J_per_m2": 2.13, "work_function_eV": [4.43, 3.98], "mean_tensile_surface_stress_averaged_over_directions_N_per_m": 1.4, "outer_atoms_move_out_from_slab_middle_A": [{"Si": 0.0}, {"Hf": -0.37}], "moment_within_spheres_of_topmost_atoms_μB": [{"Fe": 2.43}, {"Fe": 2.18}], "their_moment_within_spheres_in_the_crystal_μB": [{"Fe": 1.19}, {"Fe": 1.82}]}, "structure": {"cell": {"a": 5.048, "b": 7.787, "c": 17.048}, "sites": [["Hf", "4i", 0, 0, 0.1418], ["Hf", "8l", 0, 0.261, 0.4056], ["Fe", "4g", 0, 0.2535, 0], ["Fe", "8k", 0.25, 0.25, 0.25], ["Si", "4e", 0.2566, 0, 0], ["Si", "4f", 0.2599, 0.5, 0], ["Si", "4i", 0, 0, 0.3001], ["Si", "4j", 0.5, 0, 0.2114], ["Si", "8l", 0, 0.3506, 0.1358]], "relaxed_in": "r²SCAN", "starting_structure": "a calculated one from the Materials Project", "slab": {"atoms": 96, "thickness_A": 14.2, "surface_cell": {"a": 5.05, "b": 18.74, "gamma": 90.0}}}, "ground_state": {"method": "r²SCAN", "program": "dft", "energy_above_hull_meV_per_atom": 2, "magnetic_order": "antiferromagnetic", "kind_of_order_is_decided_in_this_method": false}, "notes_on_the_results": {"notes": ["Those differ slightly, which adds to the error of any difference between the runs, and can by itself fail a check.", "The cut breaks 14.8 Fe–Si (2.32 to 2.47 Å), 14.8 Hf–Si (2.71 to 2.86 Å), 8.5 Hf–Fe (2.96 to 3.00 Å), 6.3 Hf–Hf (3.22 to 3.24 Å) and 2.1 Si–Si (2.33 Å) bonds per nm², for the two new faces together.", "Another cut of this face gives 2.17 J/m², as the mean of its two sides.", "The remaining notes are on the crystal's structure and ground state.", "The magnetic order is undecided, since the lowest states are too close to rank with confidence."]}, "run_times": {"this_property": ["The learned potential PET-OMat, first guess at the structure, which DFT may not use (48 atoms): 10 s on 4 vCPUs (AMD EPYC).", "The learned potential PET-OMat, screening and relaxations of candidate slabs, 3 runs (at most 96 atoms): from 94 s (1 face) to 2.5 min (4 faces) on 16 vCPUs, summing to 5.8 min.", "r²SCAN relaxation in a fixed cell, 5 runs (spin-polarised, cell with vacuum): from 3.8 min (48 atoms, 40 k-points, 5 steps) to 26 min (96 atoms, 24 k-points, 13 steps) on 16 vCPUs (AMD EPYC), summing to 70 min.", "r²SCAN single point, 9 runs (spin-polarised): from 4.1 min (48 atoms, 77 k-points, cell with vacuum) to 13 min (96 atoms, 33 k-points, cell with vacuum) on 16 vCPUs (AMD EPYC), summing to 74 min.", "r²SCAN relaxation in a fixed cell, with its SCF unconverged (96 atoms, 24 k-points, spin-polarised, cell with vacuum): 70 min on 32 vCPUs (AMD EPYC).", "r²SCAN relaxation in a fixed cell, out of memory (96 atoms, 24 k-points, spin-polarised, cell with vacuum): 7 s on 32 vCPUs (AMD EPYC).", "r²SCAN relaxation in a fixed cell (96 atoms, 24 k-points, spin-polarised, cell with vacuum, 6 steps): 3.6 h on 32 vCPUs (AMD EPYC).", "Together these used 193 vCPU-hours.", "These runs were for 6 cuts of its faces together."]}}